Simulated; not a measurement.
{"formula": "KEuFe4P4", "space_group": "P4/mmm", "property": "magnetic ground state among collinear orders", "method": {"name": "r²SCAN", "program": "dft", "known_error": "On metals of V to Ni other than oxides and halides in our tests, it told rightly whether a magnet has a net moment or is an antiferromagnet in 82 of 96, made strong magnets' net moments 14% too large on average, and gave moments to 13 of 22 that have no magnetic order. Its competing phases and elements may have used any of our builds. Put on one zero, their energies agreed within 0.13 meV per atom in nine of ten, but about one magnetic run in fifty ended in another state."}, "notes": ["The moments are spins alone, and a site's is that within a sphere whose radius is about 0.4 of its atom's shortest bond.", "r²SCAN puts Eu's filled 4f levels too high, which narrows the gap of a compound of divalent Eu or closes it, and its volume can be 5% too small. r²SCAN puts the magnetic metals Cr, Fe and Co too low in energy beside many of their compounds, so one that has been made can seem unstable, most of all where that element is among its competing phases.", "Plain r²SCAN's moments in the antiferromagnetic metals that we tested were about right where the measured ones are large, but 1 to 2 μB too high where those are about 2 μB or less. Plain r²SCAN also gives moments, small or large, to many metals that have no magnetic order.", "In square sheets of Fe in tetrahedra, r²SCAN gives moments that are too large, and often a gap. Real crystals with such sheets are mostly metals, with smaller moments or, as in FeSe and LiFeAs, no magnetic order."], "caution": "Some of these results are doubtful; see the notes after them.", "structure": {"cell": {"a": 3.843, "c": 12.144}, "sites": [["K", "1a", 0, 0, 0], ["Eu", "1d", 0.5, 0.5, 0.5], ["Fe", "4i", 0, 0.5, 0.2697], ["P", "2g", 0, 0, 0.371], ["P", "2h", 0.5, 0.5, 0.171]], "relaxed_in": "r²SCAN", "starting_structure": "a calculated one, made by putting other elements into a structure from the Materials Project or the Crystallography Open Database and relaxing it with the learned potential PET-OMat"}, "values": {"magnetic_order": "antiferromagnetic", "kind_of_order_is_decided_in_this_method": true, "net_moment_μB_per_formula_unit": 0.0, "site_moments_μB": {"Eu": [6.71, -6.71], "Fe": [2.35, -2.35]}, "list_of_orders": [{"order": "the ground state's order (spins opposed in half of the Fe–Fe pairs at 2.72 Å, all at 5.59 Å, all at 6.55 Å and half of the Eu–Fe pairs at 3.39 Å)", "energy_meV_per_magnetic_atom": -180}, {"order": "spins opposed in half of the Fe–Fe pairs at 2.72 Å, all at 5.59 Å, none at 6.55 Å and half of the Eu–Fe pairs at 3.39 Å", "energy_meV_per_magnetic_atom": -180}, {"order": "spins opposed in half of the Fe–Fe pairs at 2.72 Å, none at 5.59 Å, none at 6.55 Å and half of the Eu–Fe pairs at 3.39 Å", "energy_meV_per_magnetic_atom": -170}, {"order": "spins opposed in all of the Fe–Fe pairs at 2.72 Å, all at 5.59 Å, all at 6.55 Å and half of the Eu–Fe pairs at 3.39 Å", "energy_meV_per_magnetic_atom": -144}, {"order": "parallel spins", "energy_meV_per_magnetic_atom": 0}, {"order": "Eu opposed to Fe (spins opposed in none of the Fe–Fe pairs at 2.72 Å, none at 5.59 Å, none at 6.55 Å and all of the Eu–Fe pairs at 3.39 Å)", "energy_meV_per_magnetic_atom": 23}]}, "ground_state": {"method": "r²SCAN", "program": "dft", "energy_above_hull_meV_per_atom": 6}, "notes_on_the_results": {"notes": ["By their coarse meshes of k-points, the list's energies can be several meV off.", "Fe spins are opposed in half of the Fe–Fe pairs at 2.72 Å and in all at 3.84 Å. Eu spins are opposed in all of the Eu–Eu pairs at 3.84 Å and in none at 5.43 Å.", "This is the lowest state found from 28 collinear starts. The list's distances and energies, per Eu or Fe atom, are from rougher runs with fewer k-points, on one structure close to the final one. With the two compared states relaxed and with the full k-points, this state lies 96 meV per Eu or Fe atom below parallel spins. The list leaves out further states, from −143 up.", "In its magnetic order, a distortion strains the crystal by up to 1.2% and shifts atoms by up to 0.01 Å, which is averaged out in the structure that is given."]}}